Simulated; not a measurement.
{"formula": "AgZn4Ga", "space_group": "C2/c", "property": "plasma frequency and Fermi velocity", "method": {"name": "r²SCAN", "program": "The DFT code and BoltzTraP2 26.3.1", "known_error": "In our tests on 28 metals, its plasma frequencies missed the measured ones by 13% in the median and were mostly too high, most of all in the magnets Fe and FeSn, at 1.7 and 2.6 times the measured."}, "notes": ["BoltzTraP2 interpolated the bands from 6463 irreducible k-points. The sums over the Fermi surface are at 300 K, without spin–orbit coupling. The plasma frequency is Drude's, unscreened. All electrons are taken to have one mean free path λ, which isn't calculated. Correlations that make electrons heavier are left out."], "structure": {"cell": {"a": 5.529, "b": 13.133, "c": 5.358, "beta": 102.25}, "sites": [["Ag", "4e", 0, 0.1503, 0.25], ["Zn", "8f", 0.2466, 0.4964, 0.9857], ["Zn", "8f", 0.2454, 0.3286, 0.2541], ["Ga", "4e", 0, 0.6592, 0.25]], "relaxed_in": "r²SCAN", "starting_structure": "a calculated one from the Alexandria database"}, "values": {"plasma_frequency_eV": 6.83, "rms_fermi_velocity_1e5_m_per_s": 10.7, "resistivity_times_mean_free_path_1e-16_ohm_m2": 12.2, "lowest_plasma_frequency_eV": 6.23, "highest_plasma_frequency_eV": 7.77, "resistivity_times_mean_free_path_along_best_axis_1e-16_ohm_m2": 9.75, "resistivity_times_mean_free_path_along_worst_axis_1e-16_ohm_m2": 14.5}, "ground_state": {"method": "r²SCAN", "program": "dft", "energy_above_hull_meV_per_atom": 103, "magnetic_order": "none"}, "notes_on_the_results": {"notes": ["The plasma frequency is 7.77 eV at 9° from c, 6.38 along b and 6.23 at 9° from the normal to the bc plane, with a root mean square of 6.83. On their own k-mesh, these sums have 0.25 states per eV and atom at the Fermi level.", "The resistivity times λ is 9.75 × 10⁻¹⁶ Ω m² at 13° from c, 13.5 along b and 14.5 at 13° from the normal to the bc plane, with a harmonic mean of 12.2."]}, "run_times": {"this_property": ["r²SCAN single point with band energies, 14 runs (12 atoms, 240 k-points): from 20 s (bands at 138 k-points) to 79 s (bands at 1,293 k-points) on 16 vCPUs (Intel Xeon), summing to 10 min.", "BoltzTraP2, band interpolation and Boltzmann transport, 4 runs (12 atoms): from 12 s (6 bands, 880 irreducible k-points) to 33 s (7 bands, 2,348 irreducible k-points) on 4 vCPUs (AMD EPYC), summing to 73 s.", "BoltzTraP2, band interpolation and Boltzmann transport (12 atoms, 7 bands, 6,463 irreducible k-points): 2.0 min on 32 vCPUs (Intel Xeon).", "Together these used 3.9 vCPU-hours."]}}